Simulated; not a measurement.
{"material": "amorphous TiO₂ on InAs", "family": "amorphous insulators on silicon, germanium and other cubic channels", "design": {"channel": "InAs", "host": "Ti", "guest": null, "share": 0.1, "nitrogen": 0}, "what": "one periodic stack of amorphous TiO₂ and InAs(001), with two interfaces", "formula": "In48Ti52As40O116", "method": "A stack is periodic, with two abrupt interfaces on InAs(001), and has no native oxide, interlayer, hydrogen or fixed charge. Both of the channel's faces end in In. The insulator has just enough extra anions to take the electrons of the faces' cut bonds. The insulator was melted and quenched between the faces by the learned potential PET-MAD, with every mass set to 25 u, under restraints that keep the channel whole, its back bonds free of anions, the anions apart and the film unpolarised. Then r²SCAN relaxed it for up to about eight steps at one k-point, with the channel's inner planes held, and lined up the two sides by the potentials at their atoms. The insulator's edges are medians over 6 cells of the glass alone, which PET-MAD quenched and r²SCAN relaxed. They are from PBE0 with 1/ε∞ of exact exchange, in one snapshot of PET-MAD's zero-point and 300 K vibrations. The channel's edges are HSE06's at r²SCAN's lattice, with the valence edge raised as spin–orbit coupling raises r²SCAN's. The code is our DFT code, but for the channel's lattice and spin–orbit shift and the glass's ε∞, which are VASP's.", "check_against_measurements": {"summary": "This method failed its check, against internal photoemission from one group on 12 channels and photoemission from seven groups on silicon. Between channels, a change in the insulator's conduction edge over the channel's valence edge was 0.68 eV off (root mean square), where 0.5 was allowed and predicting no change gives 0.70. A change of insulator was 0.69 eV off for electrons, against 0.64, and 0.87 for holes, against 0.92. Without silica, both were about twice as far off as predicting no change. Against internal photoemission, the conduction edges of insulators other than silica lay 0.5 eV too low on silicon, on average, and 0.5 eV too high on germanium. Barriers for holes were 0.7 eV too high on average, and Al₂O₃'s and HfO₂'s on silicon 0.9 to 2.3 eV too high. Nine of the alloy channels weren't compared, SiGe among them. The channel's gap, which the barrier for electrons subtracts, is unchecked, as are the density, the permittivity and the bonds.", "properties": {}}, "caveats": ["The potential feels no long-range field, and it sets where the ions near the interface end up, and so the interface's dipole. Melting eight pairs again in r²SCAN moved their mean barriers by up to 0.7 eV, and the standard errors leave that out.", "A stack has a gap if r²SCAN gives it over 0.3 eV at its one k-point. The others are averaged in, and the mean is unsound if they are the majority.", "By our own rule, a cell is partly crystallised if its cations' strongest Bragg peak is over half a perfect crystal's. Glassy ones have 0.15 to 0.4 of it, and some lie between.", "The hybrid's gaps of these glasses can miss those of real films by about 2 eV either way. Silica's is 9.9 eV against a measured 8.9 (Afanas'ev and Stesmans, 2000)."], "this_stack": {"electron_barrier_ev": 1.85, "hole_barrier_ev": 2.575, "r2scan_gap_at_one_k_point_ev": 1.082}, "mean_of_all_stacks": {"electron_barrier_ev": 1.914, "hole_barrier_ev": 2.511, "percent_with_a_gap": 100.0}, "partly_crystallised": false, "strongest_bragg_peak_of_the_cations": 0.152, "mean_atom_of_the_channel_faces": {"bonds_to_insulator_anions": 2.562, "bonds_to_insulator_cations": 0.375, "bonds_along_the_face": 0.0, "share_with_under_four_bonds": 0.0}, "largest_force_left_ev_angstrom": 0.242, "quench_ps": 14.4, "structure_from_learned_potential": {"lattice_angstrom": [[12.219, 0.0, 0.0], [0.0, 12.219, 0.0], [0.0, 0.0, 31.909]], "sites_fractional": [["In", 0.9951, 0.996, 0.4832], ["In", 0.2435, 0.2488, 0.4622], ["In", 0.0178, 0.5062, 0.481], ["In", 0.2417, 0.7662, 0.4893], ["In", 0.4853, 0.9844, 0.4834], ["In", 0.772, 0.2747, 0.4947], ["In", 0.54, 0.5254, 0.4787], ["In", 0.7825, 0.7389, 0.4723], ["As", 0.1197, 0.3834, 0.4239], ["As", 0.3884, 0.1179, 0.4285], ["As", 0.1327, 0.8868, 0.4328], ["As", 0.3788, 0.637, 0.4405], ["As", 0.6372, 0.3729, 0.4339], ["As", 0.87, 0.1325, 0.4385], ["As", 0.6321, 0.8733, 0.4377], ["As", 0.8939, 0.6159, 0.422], ["In", 0.9939, 0.2453, 0.3832], ["In", 0.2537, 0.0027, 0.382], ["In", 0.0104, 0.7599, 0.3828], ["In", 0.2595, 0.5105, 0.3842], ["In", 0.5088, 0.2564, 0.3839], ["In", 0.752, 0.0045, 0.3861], ["In", 0.5016, 0.7525, 0.3859], ["In", 0.7497, 0.4988, 0.3824], ["As", 0.125, 0.125, 0.3351], ["As", 0.375, 0.375, 0.3351], ["As", 0.125, 0.625, 0.3351], ["As", 0.375, 0.875, 0.3351], ["As", 0.625, 0.125, 0.3351], ["As", 0.875, 0.375, 0.3351], ["As", 0.625, 0.625, 0.3351], ["As", 0.875, 0.875, 0.3351], ["In", 0.0, 0.0, 0.2872], ["In", 0.25, 0.25, 0.2872], ["In", 0.0, 0.5, 0.2872], ["In", 0.25, 0.75, 0.2872], ["In", 0.5, 0.0, 0.2872], ["In", 0.75, 0.25, 0.2872], ["In", 0.5, 0.5, 0.2872], ["In", 0.75, 0.75, 0.2872], ["As", 0.125, 0.375, 0.2393], ["As", 0.375, 0.125, 0.2393], ["As", 0.125, 0.875, 0.2393], ["As", 0.375, 0.625, 0.2393], ["As", 0.625, 0.375, 0.2393], ["As", 0.875, 0.125, 0.2393], ["As", 0.625, 0.875, 0.2393], ["As", 0.875, 0.625, 0.2393], ["In", 0.0, 0.25, 0.1915], ["In", 0.25, 0.0, 0.1915], ["In", 0.0, 0.75, 0.1915], ["In", 0.25, 0.5, 0.1915], ["In", 0.5, 0.25, 0.1915], ["In", 0.75, 0.0, 0.1915], ["In", 0.5, 0.75, 0.1915], ["In", 0.75, 0.5, 0.1915], ["As", 0.125, 0.125, 0.1436], ["As", 0.375, 0.375, 0.1436], ["As", 0.125, 0.625, 0.1436], ["As", 0.375, 0.875, 0.1436], ["As", 0.625, 0.125, 0.1436], ["As", 0.875, 0.375, 0.1436], ["As", 0.625, 0.625, 0.1436], ["As", 0.875, 0.875, 0.1436], ["In", 0.9999, 0.9991, 0.094], ["In", 0.2454, 0.2537, 0.0989], ["In", 0.9908, 0.5131, 0.0929], ["In", 0.2411, 0.7595, 0.0974], ["In", 0.5015, 0.0, 0.0952], ["In", 0.7469, 0.2526, 0.0992], ["In", 0.4972, 0.5029, 0.0976], ["In", 0.7518, 0.748, 0.0939], ["As", 0.1124, 0.3698, 0.0522], ["As", 0.3751, 0.1345, 0.0524], ["As", 0.1274, 0.8783, 0.0442], ["As", 0.3569, 0.6207, 0.0542], ["As", 0.6256, 0.3773, 0.0525], ["As", 0.8565, 0.1199, 0.0526], ["As", 0.6143, 0.8632, 0.0435], ["As", 0.8758, 0.6437, 0.0378], ["In", 0.9756, 0.248, 0.0065], ["In", 0.2413, 0.0276, 0.0031], ["In", 0.0072, 0.7784, 0.9829], ["In", 0.2523, 0.4754, 0.0069], ["In", 0.4822, 0.2763, 0.0069], ["In", 0.7628, 0.9729, 0.0018], ["In", 0.462, 0.7444, 0.0024], ["In", 0.7405, 0.4974, 0.0016], ["Ti", 0.7065, 0.4799, 0.6129], ["O", 0.0526, 0.3292, 0.95], ["Ti", 0.0775, 0.7885, 0.787], ["O", 0.8454, 0.4818, 0.8211], ["Ti", 0.198, 0.0368, 0.7858], ["O", 0.626, 0.6015, 0.5979], ["O", 0.3434, 0.3118, 0.5069], ["O", 0.4395, 0.4613, 0.8897], ["Ti", 0.7919, 0.5243, 0.5327], ["O", 0.9862, 0.7336, 0.5884], ["O", 0.6534, 0.0994, 0.8684], ["O", 0.3706, 0.2747, 0.6629], ["O", 0.4674, 0.3861, 0.7974], ["O", 0.6209, 0.1937, 0.6217], ["O", 0.1248, 0.5979, 0.5814], ["O", 0.4482, 0.2457, 0.8618], ["O", 0.6776, 0.6039, 0.8664], ["O", 0.5546, 0.4197, 0.6223], ["O", 0.6243, 0.2468, 0.7817], ["O", 0.1843, 0.8617, 0.9065], ["Ti", 0.3859, 0.1681, 0.9127], ["Ti", 0.3707, 0.8432, 0.7349], ["Ti", 0.1005, 0.3528, 0.8419], ["O", 0.4311, 0.2371, 0.5899], ["Ti", 0.9564, 0.1423, 0.8372], ["O", 0.2371, 0.6885, 0.6383], ["O", 0.4252, 0.0376, 0.8818], ["Ti", 0.4882, 0.5526, 0.5902], ["O", 0.4834, 0.6688, 0.843], ["O", 0.4087, 0.045, 0.6375], ["O", 0.6438, 0.068, 0.7408], ["O", 0.88, 0.2281, 0.5432], ["O", 0.6644, 0.4698, 0.7497], ["O", 0.2242, 0.374, 0.7361], ["O", 0.9854, 0.6608, 0.7873], ["O", 0.255, 0.9777, 0.84], ["O", 0.2186, 0.1511, 0.6696], ["O", 0.3646, 0.8861, 0.5166], ["O", 0.686, 0.606, 0.5033], ["Ti", 0.4014, 0.3523, 0.5532], ["O", 0.7509, 0.0548, 0.5719], ["Ti", 0.1248, 0.9502, 0.8693], ["O", 0.0921, 0.8557, 0.643], ["O", 0.0304, 0.2602, 0.709], ["O", 0.3506, 0.9917, 0.7717], ["Ti", 0.9832, 0.5764, 0.6108], ["O", 0.9943, 0.6159, 0.6657], ["O", 0.7649, 0.9921, 0.9356], ["O", 0.3564, 0.6764, 0.7356], ["O", 0.1591, 0.138, 0.5], ["O", 0.8392, 0.553, 0.5936], ["Ti", 0.5502, 0.3801, 0.7473], ["O", 0.4982, 0.4672, 0.5392], ["O", 0.315, 0.5498, 0.8051], ["Ti", 0.7546, 0.1894, 0.7562], ["Ti", 0.4686, 0.628, 0.6995], ["O", 0.4341, 0.4888, 0.7248], ["O", 0.2454, 0.3453, 0.8422], ["O", 0.4113, 0.1944, 0.7377], ["O", 0.8265, 0.1044, 0.707], ["Ti", 0.7221, 0.9913, 0.7024], ["O", 0.1183, 0.928, 0.7637], ["O", 0.8332, 0.6195, 0.7275], ["Ti", 0.1559, 0.4481, 0.577], ["O", 0.9145, 0.8417, 0.5022], ["Ti", 0.5903, 0.2135, 0.8397], ["O", 0.0307, 0.019, 0.6953], ["O", 0.4364, 0.5953, 0.646], ["O", 0.0809, 0.068, 0.8245], ["O", 0.7516, 0.8301, 0.8713], ["O", 0.1318, 0.1513, 0.986], ["O", 0.409, 0.4245, 0.986], ["O", 0.8199, 0.4448, 0.9062], ["Ti", 0.5222, 0.2867, 0.644], ["O", 0.1085, 0.422, 0.5267], ["Ti", 0.1491, 0.1246, 0.5544], ["O", 0.7672, 0.4507, 0.6667], ["O", 0.4839, 0.2259, 0.9463], ["O", 0.14, 0.8105, 0.5429], ["Ti", 0.1433, 0.7638, 0.6014], ["Ti", 0.2789, 0.7537, 0.9247], ["O", 0.0823, 0.0431, 0.9123], ["O", 0.4081, 0.6668, 0.573], ["Ti", 0.2795, 0.2352, 0.7125], ["O", 0.2057, 0.1562, 0.7546], ["O", 0.9316, 0.1508, 0.9515], ["O", 0.4141, 0.6479, 0.9494], ["O", 0.2546, 0.8815, 0.7068], ["O", 0.9559, 0.8394, 0.9208], ["O", 0.6344, 0.2138, 0.5266], ["O", 0.3496, 0.0505, 0.9526], ["Ti", 0.3913, 0.3845, 0.8445], ["O", 0.6066, 0.6726, 0.7097], ["O", 0.481, 0.8601, 0.6055], ["O", 0.8549, 0.428, 0.4964], ["O", 0.1882, 0.2398, 0.5885], ["Ti", 0.944, 0.4314, 0.938], ["O", 0.6812, 0.7273, 0.7916], ["Ti", 0.9715, 0.554, 0.8277], ["Ti", 0.4176, 0.9451, 0.8302], ["Ti", 0.4839, 0.0748, 0.7538], ["O", 0.0378, 0.772, 0.7256], ["O", 0.0007, 0.5624, 0.9514], ["Ti", 0.0089, 0.6151, 0.7211], ["O", 0.4342, 0.7888, 0.678], ["O", 0.5075, 0.0276, 0.5479], ["O", 0.9356, 0.1521, 0.6283], ["O", 0.9078, 0.6212, 0.522], ["O", 0.5713, 0.3054, 0.6988], ["O", 0.8105, 0.3127, 0.7368], ["Ti", 0.3042, 0.1707, 0.6231], ["Ti", 0.0044, 0.74, 0.5292], ["O", 0.5051, 0.0694, 0.8097], ["O", 0.0132, 0.0441, 0.5508], ["O", 0.0371, 0.4365, 0.6124], ["O", 0.6112, 0.5182, 0.9593], ["Ti", 0.3694, 0.736, 0.6232], ["O", 0.3781, 0.8282, 0.8847], ["Ti", 0.1038, 0.8888, 0.6967], ["O", 0.0971, 0.6618, 0.4905], ["O", 0.1996, 0.7416, 0.8061], ["Ti", 0.4721, 0.5101, 0.9427], ["O", 0.7179, 0.4139, 0.5627], ["O", 0.3941, 0.8136, 0.7977], ["O", 0.5635, 0.8838, 0.8494], ["Ti", 0.6226, 0.7318, 0.843], ["O", 0.0215, 0.2443, 0.8748], ["O", 0.2459, 0.221, 0.9144], ["Ti", 0.7365, 0.4676, 0.8615], ["Ti", 0.7999, 0.4577, 0.7203], ["O", 0.4839, 0.9455, 0.7187], ["Ti", 0.726, 0.719, 0.7375], ["Ti", 0.2879, 0.5305, 0.7495], ["Ti", 0.0659, 0.3576, 0.7494], ["O", 0.0199, 0.856, 0.8376], ["O", 0.8985, 0.0391, 0.8718], ["O", 0.25, 0.6472, 0.8825], ["O", 0.1551, 0.5789, 0.7322], ["O", 0.9388, 0.6586, 0.8696], ["O", 0.6574, 0.3377, 0.8574], ["O", 0.0801, 0.4652, 0.8019], ["O", 0.6383, 0.9735, 0.657], ["Ti", 0.904, 0.7994, 0.872], ["O", 0.9627, 0.4635, 0.7318], ["O", 0.1565, 0.6995, 0.9548], ["Ti", 0.3402, 0.6861, 0.8317], ["O", 0.0502, 0.4732, 0.8789], ["O", 0.2716, 0.0561, 0.5755], ["O", 0.0366, 0.2723, 0.7962], ["Ti", 0.4231, 0.9337, 0.9249], ["O", 0.8388, 0.1535, 0.7994], ["Ti", 0.6656, 0.9599, 0.8899], ["Ti", 0.9224, 0.0172, 0.932], ["Ti", 0.8876, 0.1154, 0.5749], ["O", 0.3525, 0.8445, 0.968], ["Ti", 0.1323, 0.5717, 0.918], ["Ti", 0.9646, 0.1435, 0.683], ["Ti", 0.493, 0.9352, 0.6558], ["Ti", 0.6176, 0.1254, 0.569], ["O", 0.2813, 0.8485, 0.597], ["O", 0.3139, 0.4412, 0.5841], ["O", 0.7635, 0.8588, 0.7219], ["O", 0.2197, 0.486, 0.9437], ["O", 0.5681, 0.9246, 0.9335], ["O", 0.9278, 0.9389, 0.9872], ["Ti", 0.3801, 0.9419, 0.5705], ["O", 0.8697, 0.3898, 0.9863], ["Ti", 0.106, 0.1933, 0.931]]}, "structure_after_r2scan": {"lattice_angstrom": [[12.219, 0.0, 0.0], [0.0, 12.219, 0.0], [0.0, 0.0, 31.909]], "sites_fractional": [["In", 0.9855, 0.9828, 0.4814], ["In", 0.2341, 0.2675, 0.4704], ["In", 0.031, 0.4932, 0.4783], ["In", 0.2446, 0.7634, 0.4862], ["In", 0.4744, 0.9845, 0.4805], ["In", 0.7509, 0.2836, 0.4995], ["In", 0.5523, 0.5314, 0.4767], ["In", 0.7749, 0.7444, 0.4673], ["As", 0.1206, 0.3784, 0.4189], ["As", 0.3753, 0.126, 0.4311], ["As", 0.1315, 0.8858, 0.4318], ["As", 0.3833, 0.6346, 0.4395], ["As", 0.6366, 0.3705, 0.4331], ["As", 0.8606, 0.1291, 0.441], ["As", 0.6263, 0.8771, 0.4356], ["As", 0.8945, 0.6151, 0.4235], ["In", 0.986, 0.2361, 0.384], ["In", 0.254, 0.005, 0.3825], ["In", 0.0088, 0.7579, 0.383], ["In", 0.2628, 0.5118, 0.3837], ["In", 0.5034, 0.2518, 0.3849], ["In", 0.7527, 0.0051, 0.3855], ["In", 0.5009, 0.7518, 0.3847], ["In", 0.7518, 0.4991, 0.3828], ["As", 0.125, 0.125, 0.3351], ["As", 0.375, 0.375, 0.3351], ["As", 0.125, 0.625, 0.3351], ["As", 0.375, 0.875, 0.3351], ["As", 0.625, 0.125, 0.3351], ["As", 0.875, 0.375, 0.3351], ["As", 0.625, 0.625, 0.3351], ["As", 0.875, 0.875, 0.3351], ["In", 0.0, 0.0, 0.2872], ["In", 0.25, 0.25, 0.2872], ["In", 0.0, 0.5, 0.2872], ["In", 0.25, 0.75, 0.2872], ["In", 0.5, 0.0, 0.2872], ["In", 0.75, 0.25, 0.2872], ["In", 0.5, 0.5, 0.2872], ["In", 0.75, 0.75, 0.2872], ["As", 0.125, 0.375, 0.2393], ["As", 0.375, 0.125, 0.2393], ["As", 0.125, 0.875, 0.2393], ["As", 0.375, 0.625, 0.2393], ["As", 0.625, 0.375, 0.2393], ["As", 0.875, 0.125, 0.2393], ["As", 0.625, 0.875, 0.2393], ["As", 0.875, 0.625, 0.2393], ["In", 0.0, 0.25, 0.1915], ["In", 0.25, 0.0, 0.1915], ["In", 0.0, 0.75, 0.1915], ["In", 0.25, 0.5, 0.1915], ["In", 0.5, 0.25, 0.1915], ["In", 0.75, 0.0, 0.1915], ["In", 0.5, 0.75, 0.1915], ["In", 0.75, 0.5, 0.1915], ["As", 0.125, 0.125, 0.1436], ["As", 0.375, 0.375, 0.1436], ["As", 0.125, 0.625, 0.1436], ["As", 0.375, 0.875, 0.1436], ["As", 0.625, 0.125, 0.1436], ["As", 0.875, 0.375, 0.1436], ["As", 0.625, 0.625, 0.1436], ["As", 0.875, 0.875, 0.1436], ["In", 0.0009, 0.9967, 0.0932], ["In", 0.245, 0.2545, 0.0976], ["In", 0.9926, 0.5104, 0.092], ["In", 0.2419, 0.758, 0.0958], ["In", 0.5021, 0.9984, 0.0946], ["In", 0.7493, 0.2496, 0.0979], ["In", 0.4983, 0.5009, 0.097], ["In", 0.752, 0.7473, 0.0922], ["As", 0.111, 0.3669, 0.0489], ["As", 0.376, 0.1336, 0.0512], ["As", 0.1251, 0.8738, 0.0415], ["As", 0.356, 0.6152, 0.0523], ["As", 0.6245, 0.3735, 0.0511], ["As", 0.8553, 0.1139, 0.0501], ["As", 0.6108, 0.8596, 0.0406], ["As", 0.8765, 0.6394, 0.0359], ["In", 0.9754, 0.2399, 0.0035], ["In", 0.2422, 0.0246, 0.0028], ["In", 0.007, 0.7694, 0.9793], ["In", 0.2529, 0.472, 0.0035], ["In", 0.4834, 0.272, 0.0038], ["In", 0.7603, 0.9686, 0.9983], ["In", 0.4607, 0.7351, 0.9991], ["In", 0.7396, 0.4926, 0.9999], ["Ti", 0.7001, 0.4708, 0.6079], ["O", 0.0483, 0.3187, 0.9453], ["Ti", 0.071, 0.77, 0.7821], ["O", 0.8399, 0.4675, 0.8159], ["Ti", 0.1936, 0.0192, 0.7823], ["O", 0.6137, 0.5839, 0.5985], ["O", 0.3713, 0.2934, 0.5056], ["O", 0.4372, 0.4505, 0.8865], ["Ti", 0.8051, 0.5169, 0.5296], ["O", 0.9934, 0.7197, 0.585], ["O", 0.6493, 0.0866, 0.8636], ["O", 0.3659, 0.2597, 0.6589], ["O", 0.4644, 0.3727, 0.7955], ["O", 0.6159, 0.1681, 0.6258], ["O", 0.1458, 0.5874, 0.5745], ["O", 0.4438, 0.2332, 0.8591], ["O", 0.6743, 0.5903, 0.8635], ["O", 0.5537, 0.3896, 0.6117], ["O", 0.6199, 0.2336, 0.7779], ["O", 0.1797, 0.8448, 0.9008], ["Ti", 0.3829, 0.1568, 0.9107], ["Ti", 0.3644, 0.828, 0.7326], ["Ti", 0.0963, 0.3414, 0.8376], ["O", 0.4367, 0.2082, 0.5882], ["Ti", 0.9537, 0.1299, 0.833], ["O", 0.2316, 0.6804, 0.6377], ["O", 0.4211, 0.0268, 0.8795], ["Ti", 0.4702, 0.5313, 0.5866], ["O", 0.479, 0.6548, 0.8381], ["O", 0.4092, 0.0205, 0.6318], ["O", 0.6379, 0.0527, 0.7379], ["O", 0.8662, 0.2271, 0.5431], ["O", 0.6639, 0.4582, 0.7478], ["O", 0.2208, 0.357, 0.732], ["O", 0.9779, 0.6455, 0.7819], ["O", 0.2494, 0.9633, 0.8363], ["O", 0.2225, 0.126, 0.6669], ["O", 0.3643, 0.8781, 0.514], ["O", 0.7027, 0.6086, 0.502], ["Ti", 0.4458, 0.3255, 0.5488], ["O", 0.7348, 0.0571, 0.565], ["Ti", 0.1172, 0.9362, 0.8657], ["O", 0.0908, 0.8531, 0.6384], ["O", 0.0305, 0.2439, 0.7042], ["O", 0.3459, 0.9734, 0.7675], ["Ti", 0.9894, 0.5573, 0.5983], ["O", 0.0003, 0.5903, 0.6562], ["O", 0.7618, 0.9838, 0.9313], ["O", 0.3492, 0.661, 0.7322], ["O", 0.1565, 0.1399, 0.5014], ["O", 0.8351, 0.5407, 0.5919], ["Ti", 0.5492, 0.3682, 0.7462], ["O", 0.5079, 0.4651, 0.534], ["O", 0.3098, 0.5326, 0.8014], ["Ti", 0.7491, 0.1745, 0.7523], ["Ti", 0.4633, 0.6118, 0.6969], ["O", 0.4302, 0.4749, 0.7229], ["O", 0.2411, 0.3331, 0.8379], ["O", 0.4094, 0.1749, 0.7324], ["O", 0.8207, 0.0839, 0.7048], ["Ti", 0.7167, 0.9716, 0.7007], ["O", 0.1139, 0.9104, 0.7594], ["O", 0.8311, 0.605, 0.7198], ["Ti", 0.183, 0.443, 0.5706], ["O", 0.9123, 0.8219, 0.5003], ["Ti", 0.5842, 0.2007, 0.8362], ["O", 0.0268, 0.0074, 0.6922], ["O", 0.427, 0.5755, 0.6438], ["O", 0.0755, 0.0523, 0.8197], ["O", 0.7471, 0.8185, 0.8673], ["O", 0.1303, 0.1439, 0.9828], ["O", 0.408, 0.418, 0.982], ["O", 0.8195, 0.4281, 0.9007], ["Ti", 0.5186, 0.2703, 0.6429], ["O", 0.1528, 0.4074, 0.518], ["Ti", 0.1425, 0.1096, 0.5541], ["O", 0.7517, 0.4395, 0.6627], ["O", 0.4822, 0.2175, 0.9434], ["O", 0.1371, 0.8041, 0.5392], ["Ti", 0.1425, 0.7557, 0.5997], ["Ti", 0.278, 0.7424, 0.921], ["O", 0.0804, 0.0305, 0.9091], ["O", 0.3969, 0.6486, 0.5699], ["Ti", 0.2755, 0.2165, 0.7089], ["O", 0.2044, 0.1396, 0.7516], ["O", 0.9306, 0.1403, 0.9477], ["O", 0.4148, 0.6384, 0.9454], ["O", 0.2515, 0.8668, 0.7022], ["O", 0.9559, 0.8285, 0.9159], ["O", 0.6004, 0.231, 0.5329], ["O", 0.3479, 0.0407, 0.9508], ["Ti", 0.3871, 0.3719, 0.8424], ["O", 0.6028, 0.6562, 0.7057], ["O", 0.4805, 0.8386, 0.6021], ["O", 0.8609, 0.4217, 0.4912], ["O", 0.1897, 0.2217, 0.5878], ["Ti", 0.9394, 0.4204, 0.935], ["O", 0.6788, 0.7078, 0.7885], ["Ti", 0.9658, 0.541, 0.8231], ["Ti", 0.4131, 0.9292, 0.8285], ["Ti", 0.4785, 0.056, 0.7507], ["O", 0.0356, 0.7544, 0.7192], ["O", 0.9963, 0.5531, 0.9462], ["Ti", 0.0048, 0.5976, 0.7114], ["O", 0.4312, 0.7704, 0.6746], ["O", 0.5036, 0.0168, 0.5454], ["O", 0.9259, 0.1377, 0.6257], ["O", 0.952, 0.577, 0.5312], ["O", 0.5665, 0.2999, 0.6964], ["O", 0.8041, 0.2943, 0.7291], ["Ti", 0.3037, 0.152, 0.6196], ["Ti", 0.0125, 0.7247, 0.5254], ["O", 0.4957, 0.0565, 0.8068], ["O", 0.9999, 0.0382, 0.5473], ["O", 0.0504, 0.4212, 0.5981], ["O", 0.613, 0.5089, 0.9555], ["Ti", 0.3658, 0.7199, 0.621], ["O", 0.3758, 0.8207, 0.8817], ["Ti", 0.1007, 0.8764, 0.6935], ["O", 0.1027, 0.6555, 0.4844], ["O", 0.1931, 0.7207, 0.8008], ["Ti", 0.4736, 0.5013, 0.9393], ["O", 0.7199, 0.4097, 0.5538], ["O", 0.3858, 0.7985, 0.7949], ["O", 0.559, 0.8705, 0.845], ["Ti", 0.6177, 0.7163, 0.8395], ["O", 0.0204, 0.2311, 0.87], ["O", 0.2425, 0.2084, 0.9104], ["Ti", 0.7334, 0.4541, 0.8573], ["Ti", 0.7942, 0.4426, 0.7155], ["O", 0.4811, 0.926, 0.7153], ["Ti", 0.7222, 0.6993, 0.7341], ["Ti", 0.2817, 0.5137, 0.7455], ["Ti", 0.0623, 0.3448, 0.7448], ["O", 0.0149, 0.8405, 0.8325], ["O", 0.8972, 0.0258, 0.8675], ["O", 0.25, 0.6345, 0.8787], ["O", 0.1496, 0.5592, 0.7261], ["O", 0.9291, 0.6456, 0.8647], ["O", 0.6531, 0.3257, 0.8528], ["O", 0.0733, 0.4514, 0.7963], ["O", 0.6397, 0.9486, 0.6539], ["Ti", 0.8995, 0.7866, 0.8678], ["O", 0.9571, 0.447, 0.7247], ["O", 0.1553, 0.6881, 0.951], ["Ti", 0.3337, 0.6681, 0.8275], ["O", 0.0495, 0.4645, 0.8733], ["O", 0.2661, 0.0377, 0.5729], ["O", 0.0335, 0.2588, 0.7914], ["Ti", 0.4211, 0.9239, 0.9227], ["O", 0.8351, 0.1419, 0.7953], ["Ti", 0.6636, 0.9472, 0.8861], ["Ti", 0.9201, 0.0063, 0.9284], ["Ti", 0.8742, 0.1092, 0.5721], ["O", 0.3488, 0.8327, 0.9643], ["Ti", 0.1291, 0.5602, 0.9144], ["Ti", 0.9562, 0.1293, 0.6807], ["Ti", 0.4938, 0.913, 0.6527], ["Ti", 0.5981, 0.1208, 0.5705], ["O", 0.2813, 0.8317, 0.5929], ["O", 0.3418, 0.4195, 0.5797], ["O", 0.7594, 0.8403, 0.7206], ["O", 0.2154, 0.4737, 0.9402], ["O", 0.5668, 0.9109, 0.9294], ["O", 0.923, 0.9277, 0.9821], ["Ti", 0.3811, 0.9285, 0.5693], ["O", 0.8661, 0.3824, 0.9831], ["Ti", 0.1031, 0.1812, 0.928]]}, "definitions": "The barrier for holes is the channel's valence edge less the insulator's, and that for electrons is the insulator's conduction edge less the channel's. By our own rule, the glass's valence edge passes over one filled level for every 20 anions, which in oxides usually puts it 0.2 to 0.7 eV under the highest, and with nitrogen can put it further. Its conduction edge passes over up to as many empty levels that are spread over fewer than ten atoms.", "run_times": ["r²SCAN and HSE06 on the channel's crystal in our DFT code (8 atoms): 52 s on 16 vCPUs (AMD EPYC).", "melt, quench and vibrations of the glass with PET-MAD, 6 runs (105 atoms): 1,273 to 3,228 s each on 4 vCPUs (AMD EPYC, Intel Xeon).", "r²SCAN relaxation of the glass in our DFT code, 6 runs (105 atoms): 143 to 1,404 s each on 16 vCPUs (AMD EPYC, Intel Xeon).", "levels of the glass in our DFT code, once with HSE06 and twice with dielectric-dependent PBE0, 6 runs (105 atoms): 282 to 732 s each on 16 vCPUs (AMD EPYC).", "melt and quench of the insulator on the channel with PET-MAD, 10 runs (256 atoms): 581 to 4,197 s each on 16 vCPUs (AMD EPYC, Intel Xeon).", "r²SCAN relaxation of the stack in our DFT code, 10 runs (256 atoms): 304 to 1,620 s each on 16 vCPUs (AMD EPYC, Intel Xeon)."]}